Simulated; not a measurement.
{"formula": "Fr2VBr6", "space_group": "I4/mmm", "property": "relaxed structure and formation energy", "method": {"name": "r²SCAN+U+rVV10 (U = 1 eV on V)", "program": "dft", "known_error": "On oxides and halides with a U in our tests, it missed measured formation enthalpies by 0.03 eV per atom and volumes by 2% on average."}, "notes": ["DFT took every step of the relaxation. No distortion of lower symmetry was looked for, except any that an order of spins or orbitals brings, so the crystal may be unstable against one.", "The values with spin–orbit coupling rest on a further run, with no atom moved and the spins started along c. All the others leave it out.", "The hull is built from a list of measured and predicted phases of these elements, in the same method. Most of those were relaxed by a learned potential and then loosely by DFT, which in a few left the potential's cell as it was.", "The energies of the metals with a U, and of O₂, F₂ and Cl₂, each have a shift that is fitted to measured formation enthalpies.", "A label such as Br1 counts that element's sites, in the structure's order.", "The formation energy is relative to bcc Fr (a calculated form, as the solid has never been made), V's fitted energy and solid Br₂.", "Nearly all the compounds of Fr from which the hull is built are copies of like elements' compounds, so a missing competing phase is likelier than usual.", "Francium has no stable isotope, so this crystal is radioactive.", "In our tests on five chlorides and bromides, the gap in r²SCAN with a U was up to 1.5 eV too narrow.", "r²SCAN+U+rVV10 can choose the wrong magnetic order, or give one to a crystal that really has none.", "A U can give moments to a compound with one d electron that really has none, as it does the metal SrVO₃, and VO₂, whose ions really pair.", "With a U, an order of the d orbitals can distort a crystal far more than it really does."], "caution": "Some of these results are doubtful; see the notes after them.", "values": {"formation_energy_eV_per_atom": -1.421, "energy_above_hull_meV_per_atom": 5, "band_gap_eV": 0.78, "gap_is_direct": false, "least_direct_gap_eV": 0.83, "density_g_per_cm3": 5.28, "volume_Å3_per_atom": 34.14, "magnetic_order": "ferromagnetic", "kind_of_order_is_decided_in_this_method": false, "net_moment_μB_per_formula_unit": 1.0, "formation_energy_with_spin_orbit_eV_per_atom": -1.42, "band_gap_with_spin_orbit_eV": 0.71, "dimensions_of_bonding": 3, "is_polar": false, "nearest_neighbours_Å": {"V–Br": 2.49, "Fr–Br": 3.77}, "neighbours": {"Fr": "12 Br (4 at 3.77 and 8 at 3.80 Å) [FrBr₁₂ cuboctahedron]", "V": "6 Br (4 at 2.49 and 2 at 2.51 Å) [VBr₆ octahedron]", "Br1": "1 V at 2.51 Å and 4 Fr at 3.77 Å", "Br2": "1 V at 2.49 Å and 4 Fr at 3.80 Å"}, "lowest_mixture_of_other_formulas": [{"formula": "Fr3V2Br9", "space_group": "P6_3/mmc", "share_of_atoms": 0.778, "formation_energy_eV_per_atom": -1.529, "structure_is_by_analogy": true}, {"formula": "FrBr3", "space_group": "Pnma", "share_of_atoms": 0.222, "formation_energy_eV_per_atom": -1.066, "structure_is_by_analogy": true}], "energy_above_that_mixture_meV_per_atom": 5}, "structure": {"cell": {"a": 7.529, "c": 10.839}, "sites": [["Fr", "4d", 0, 0.5, 0.25], ["V", "2a", 0, 0, 0], ["Br", "4e", 0, 0, 0.2317], ["Br", "8h", 0.2335, 0.2335, 0]], "relaxed_in": "r²SCAN+U+rVV10 (U = 1 eV on V)", "before_relaxation": {"source": "a guess, made by putting other elements into another crystal's structure, with its cell estimated from like compounds, by learned potentials and a fit to DFT's volumes", "space_group": "Fm-3m", "cell": {"a": 10.888}, "sites": [["Fr", "8c", 0.25, 0.25, 0.25], ["V", "4a", 0, 0, 0], ["Br", "24e", 0.2322, 0, 0]]}}, "notes_on_the_results": {"notes": ["The crystal's relaxation began in space group Fm-3m with 9 atoms in the primitive cell, and didn't keep that symmetry.", "No other structure of this formula was found to lie lower.", "The magnetic order is undecided, since the lowest states are too close to rank with confidence. The spins lie 7.5 Å or more apart and hardly couple, so they would be paramagnetic at all but the lowest temperatures.", "The gap depends on the order: in r²SCAN+U+rVV10 and on the same k-points, another state, with opposed spins and no net moment, has a gap that is 0.15 eV wider.", "Occupations of the d shells' natural orbitals, out of 1 for each spin, with U = 1 eV on V: V, majority 0.99, 0.47, 0.43, 0.21, 0.20 and minority 0.36, 0.35, 0.14 × 2, 0.10.", "The electrons with a U may settle in several states, and this is the lowest that a search found in this cell. The orbitals with a U have less symmetry than the starting structure, and the atoms were free to follow.", "The band gap runs from the top of the valence bands at Γ in the minority spin to the bottom of the conduction bands at the zone-boundary point k = (0, 0, 1) in the other. The least direct gap within one spin lies at the zone-boundary point k = (0, 0, 1). Here k is in the reciprocal axes of the conventional cell."]}, "run_times": {"relaxation_and_ground_state": ["r²SCAN+U+rVV10 single point, 11 runs (9 atoms): from 12 s (16 k-points, spin-polarised, light settings) to 93 s (3×3×3 k-mesh, spin-polarised) on 4 vCPUs, summing to 6.8 min.", "r²SCAN+U+rVV10 single point, 4 runs (spin-polarised): from 9 s (18 atoms, 24 k-points, light settings) to 20 s (9 atoms, 128 k-points) on 16 vCPUs, summing to 64 s.", "r²SCAN+U+rVV10 search for the lowest filling of the orbitals, 3 runs (9 atoms, 2×2×2 k-mesh, spin-polarised, light settings): 13 s to 7.2 min each on 4 vCPUs, summing to 10 min.", "r²SCAN+U+rVV10 relaxation, 6 runs (spin-polarised): from 29 s (9 atoms, 128 k-points, 2 steps) to 2.4 min (9 atoms, 4×4×4 k-mesh, 11 steps) on 16 vCPUs, summing to 7.3 min.", "r²SCAN+U+rVV10 single point with band energies, 3 runs (9 atoms, 128 k-points, spin-polarised): from 14 s (bands at 17 k-points) to 30 s (bands at 92 k-points) on 16 vCPUs, summing to 65 s.", "r²SCAN+U+rVV10 single point with band energies (9 atoms, 48 k-points, bands at 13 k-points, spin-polarised): 58 s on 4 vCPUs (Intel Xeon).", "r²SCAN+U+rVV10+SOC single point with band energies (9 atoms, 48 k-points, bands at 13 k-points): 43 s on 16 vCPUs (AMD EPYC).", "Together these used 3.9 vCPU-hours."]}}